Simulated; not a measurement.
{"formula": "Sc3AsP2", "space_group": "Pnma", "property": "plasma frequency and Fermi velocity", "method": {"name": "r²SCAN", "program": "The DFT code and BoltzTraP2 26.3.1", "known_error": "In our tests on 28 metals, its plasma frequencies missed the measured ones by 13% in the median and were mostly too high, most of all in the magnets Fe and FeSn, at 1.7 and 2.6 times the measured."}, "notes": ["The sums over the Fermi surface are at 300 K, without spin–orbit coupling. The plasma frequency is Drude's, unscreened. All electrons are taken to have one mean free path λ, which isn't calculated. Correlations that make electrons heavier are left out."], "caution": "Some of these results are doubtful; see the notes after them.", "structure": {"cell": {"a": 7.597, "b": 5.372, "c": 11.39}, "sites": [["Sc", "4c", 0.1199, 0.25, 0.0858], ["Sc", "4c", 0.1251, 0.25, 0.7496], ["Sc", "4c", 0.1303, 0.25, 0.4145], ["As", "4c", 0.3744, 0.25, 0.9182], ["P", "4c", 0.375, 0.25, 0.2484], ["P", "4c", 0.3758, 0.25, 0.5837]], "relaxed_in": "r²SCAN", "starting_structure": "a calculated one from the Alexandria database"}, "values": {"plasma_frequency_eV": 2.38, "rms_fermi_velocity_1e5_m_per_s": 6.35, "resistivity_times_mean_free_path_1e-16_ohm_m2": 57.4, "lowest_plasma_frequency_eV": 2.37, "highest_plasma_frequency_eV": 2.41, "resistivity_times_mean_free_path_along_best_axis_1e-16_ohm_m2": 57.1, "resistivity_times_mean_free_path_along_worst_axis_1e-16_ohm_m2": 57.7}, "ground_state": {"method": "r²SCAN", "program": "dft", "energy_above_hull_meV_per_atom": 7, "magnetic_order": "none"}, "notes_on_the_results": {"notes": ["The plasma frequency is 2.41 eV along b, 2.37 along a and 2.37 along c, with a root mean square of 2.38. On their own k-mesh, these sums have 0.10 states per eV and atom at the Fermi level.", "The resistivity times λ is 57.1 × 10⁻¹⁶ Ω m² along a, 57.5 along c and 57.7 along b, with a harmonic mean of 57.4.", "These figures aren't quite converged: between the two densest k-meshes that were used, the lowest, the middle and the highest plasma frequency differ by 0.11, 0.09 and 0.07 eV, and their root mean square by 4%.", "A check of the slopes at some points suggests that the interpolation makes the plasma frequency about 5% too low."]}, "run_times": {"this_property": ["r²SCAN single point with band energies, 27 runs (24 atoms, 108 k-points): from 22 s (bands at 40 k-points) to 3.4 min (bands at 955 k-points) on 16 vCPUs, summing to 56 min.", "BoltzTraP2, band interpolation and Boltzmann transport, 5 runs (24 atoms, 8 bands): from 3 s (40 irreducible k-points) to 13 s (1,434 irreducible k-points) on 4 vCPUs (AMD EPYC), summing to 26 s.", "BoltzTraP2, band interpolation and Boltzmann transport, 2 runs (24 atoms, 8 bands): 39 s (3,738 irreducible k-points) and 6.7 min (10,500 irreducible k-points) on 32 vCPUs.", "Together these used 19 vCPU-hours."]}}